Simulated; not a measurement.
{"formula": "Cs2Mg(SeO4)2·6H2O", "space_group": "P2_1/c", "property": "refractive index and optical absorption", "method": {"name": "r²SCAN by independent particles, moved to HSE06's gap, without excitons, local fields, phonons or spin–orbit coupling", "program": "dft", "known_error": "In our tests on 54 crystals with direct gaps over 1.2 eV, it missed the refractive index measured below the gap by 3% on average, while Abbe numbers were about a quarter too high, and absorption near the edge was often only half the measured."}, "notes": ["The onsets share the error of HSE06's gap. In our tests on 19 crystals other than halides to which it gave over 6 eV, HSE06 missed the measured gap, mostly an edge of absorption, by 0.65 eV on average, and was usually too narrow.", "The remaining notes are on the crystal's structure and ground state.", "The gap in r²SCAN is typically 20 to 30% too narrow, by our tests."], "structure": {"cell": {"a": 6.473, "b": 12.997, "c": 9.483, "beta": 106.05}, "sites": [["Cs", "4e", 0.3477, 0.1487, 0.6332], ["Mg", "2a", 0, 0, 0], ["H", "4e", 0.0108, 0.6799, 0.6488], ["H", "4e", 0.0742, 0.5939, 0.7678], ["H", "4e", 0.0908, 0.1276, 0.2326], ["H", "4e", 0.3134, 0.0942, 0.2055], ["H", "4e", 0.3333, 0.5582, 0.4017], ["H", "4e", 0.3142, 0.6351, 0.5221], ["Se", "4e", 0.2597, 0.6447, 0.1013], ["O", "4e", 0.0068, 0.1062, 0.8347], ["O", "4e", 0.0404, 0.6859, 0.1413], ["O", "4e", 0.16, 0.1061, 0.1578], ["O", "4e", 0.1974, 0.5728, 0.9531], ["O", "4e", 0.2853, 0.5632, 0.4908], ["O", "4e", 0.4068, 0.5749, 0.2384], ["O", "4e", 0.4051, 0.7439, 0.0784]], "relaxed_in": "r²SCAN", "starting_structure": "a measured one from the Crystallography Open Database"}, "values": {"refractive_index_at_long_wavelengths": 1.55, "electronic_permittivity": 2.39, "refractive_index_at_589_nm": 1.56, "birefringence_at_long_wavelengths": 0.01, "birefringence_at_589_nm": 0.01, "abbe_number": 63, "onset_of_direct_absorption_at_1_per_μm_eV": 6.96, "onset_above_band_gap_eV": 0.77, "onset_of_direct_absorption_at_10_per_μm_eV": 7.42, "direct_absorption_at_589_nm_per_μm": 0, "efficiency_of_an_ideal_solar_cell_0.5_μm_thick_by_direct_absorption_percent": 0.0}, "measured": ["Measured: size of the birefringence 0.0058 (monoclinic Tutton's salt, single crystal, at 589 nm)."], "ground_state": {"method": "r²SCAN", "program": "dft", "energy_above_hull_meV_per_atom": 0, "magnetic_order": "none"}, "notes_on_the_results": {"notes": ["Every transition is moved up by 1.28 eV, which makes the least direct gap 6.20 eV, as in HSE06. That is also its band gap, to within 0.02 eV.", "The transition across r²SCAN's least direct gap, at Γ, is forbidden or nearly so: its Kane energy 2|p|²/m is under 0.01 eV. The first transition at that point whose mean Kane energy is 1 eV or more lies 1.02 eV higher.", "Direct absorption that is under 1 per μm, but can still matter in a thick piece, begins at the least direct gap of 6.20 eV.", "Some polarisation reaches 1 per μm at 6.87 eV, and at 7.19 eV all of them do, a spread of 0.32 eV. The first polarisation lies at 51° from c and the last at 14° from a, 70° apart.", "Up to 13 eV, the mean ε₂, smoothed by 0.1 eV, has peaks of 2.3 at 8.4 eV and 2.1 at 12.2 eV."]}, "run_times": {"this_property": ["HSE06 single point with band energies (62 atoms, 6 k-points, bands at 7 k-points): 53 s on 16 vCPUs (AMD EPYC).", "r²SCAN single point with independent-particle optics (62 atoms, 24 k-points, 327 bands, k·p interpolation between the k-points): 68 s on 16 vCPUs (AMD EPYC).", "r²SCAN single point with independent-particle optics (62 atoms, 24 k-points, 1 k-point for the optics, 110 empty bands): 30 s on 16 vCPUs (AMD EPYC).", "Together these used 40 vCPU-minutes."]}}